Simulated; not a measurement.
{"formula": "Sr5Au2Sn", "space_group": "I4/mcm", "property": "Bader charges", "method": {"name": "r²SCAN, with Bader's analysis of the density", "program": "our DFT code", "known_error": "In our tests on over 100 crystals, our DFT code's and VASP's mean charges of an element differed by 0.01 e in the median, and by about 0.3 e at most, in perchlorates, where our DFT code's match a calculation with all the electrons."}, "notes": ["A Bader charge is not an oxidation state: in a salt it's usually smaller, and in an alloy it also counts how the atoms share the space.", "Our own script averages the atoms' charges, and gives any maximum of the density on a bond between two like atoms of a non-metal or metalloid to those atoms.", "The values leave out spin–orbit coupling."], "caution": "Some of these results are doubtful; see the notes after them.", "values": {"mean_charges_e": null}, "structure": {"cell": {"a": 8.432, "c": 15.631}, "sites": [["Sr", "4c", 0, 0, 0], ["Sr", "16l", 0.1742, 0.6742, 0.1399], ["Au", "8h", 0.3794, 0.8794, 0], ["Sn", "4a", 0, 0, 0.25]], "relaxed_in": "r²SCAN", "starting_structure": "a calculated one from the Alexandria database"}, "ground_state": {"method": "r²SCAN", "program": "our DFT code", "energy_above_hull_meV_per_atom": 21, "magnetic_order": "ferromagnetic", "kind_of_order_is_decided_in_this_method": false}, "notes_on_the_results": {"notes": ["A run for this analysis departs from the ground state's: a moment differs by 0.27 μB. So one of the two isn't converged, or they are in different states. For that reason its figures, which follow, don't count as the crystal's values.", "Bader charges, in e, as each element's mean: Sr +1.24, Au −1.79 and Sn −2.61.", "The atoms' regions have mean volumes, in Å³, of: Sr 24.5, Au 43.8 and Sn 67.7.", "The remaining notes are on the crystal's structure and ground state.", "The magnetic order is undecided, since no order with opposed spins was tried. DFT often gives a metal weak moments that the real one lacks, so this one's may not be real."]}, "run_times": {"this_property": ["Our DFT code, r²SCAN single point with Bader charges (16 atoms, 200 k-points, spin-polarised): 42 s on 16 vCPUs (AMD EPYC)."]}}